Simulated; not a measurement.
{"formula": "La2Rh6B", "space_group": "Fm-3m", "property": "orbital make-up of the electronic states", "method": {"name": "r²SCAN, with Löwdin's projections of the states", "program": "our DFT code", "known_error": "In our tests on 61 crystals, our DFT code and VASP agreed within 0.05 eV on a centre and 1 point on a share nine times in ten, but another choice of orbitals often changes a share by 10 to 60% of itself, and typically moves a centre by 0.1 eV, or by 0.3 for an early metal's d and 0.7 for a metal's p."}, "notes": ["Our DFT code projects the states on free atoms' orbitals, made orthogonal by Löwdin's method, and our own script averages over energy, so counts and shares are approximate.", "A shell's centre is the mean energy of the middle 80% of its filled states, over all its element's atoms, and its marks are the means around their 10% and 90% points. Its count includes its share of the bonds, so a formally empty shell has one too.", "Energies are from the Fermi level, and states are counted down to −12 eV, or −17 for La 5d and B 2p. A shell may have gaps between its marks, so its centre is a mean and needn't be a level. Weight in a distant band can pull a mark far out, and the centre too.", "Densities of states are of both spins, and are converged to about 5%, except beside narrow peaks and in dips. Those at the Fermi level are averaged over about 0.1 eV, so beside a steep edge they take in its tail.", "The rest of the states lies in shells that aren't named, such as most elements' outer s, or in no orbital, as between the atoms. Most metals' empty p shells aren't projected on, so their neighbours' counts and shares take in part of that weight.", "The d shell of La is wide enough to take in part of the neighbours' states, so its weight in the filled states and at the Fermi level can be too high.", "The f shell of La is empty in the free atom, so its count is mixed in from other states, and its weight in the filled states and at the Fermi level depends much on the projection."], "values": {"filled_shells": {"La 5d": {"electrons_per_atom": 2.3, "centre_eV": -2.64, "lower_mark_eV": -4.6, "upper_mark_eV": -0.7}, "La 4f": {"electrons_per_atom": 0.3, "centre_eV": -1.87, "lower_mark_eV": -3.5, "upper_mark_eV": -0.8}, "Rh 4d": {"electrons_per_atom": 8.2, "centre_eV": -2.23, "lower_mark_eV": -4.2, "upper_mark_eV": -0.8}, "B 2p": {"electrons_per_atom": 2.3, "centre_eV": -4.3, "lower_mark_eV": -5.4, "upper_mark_eV": -1.4}}, "states_at_the_fermi_level_per_eV_per_atom": 0.81, "mean_states_per_eV_per_atom_in_ranges_from_the_fermi_level": {"−1.5 to 0 eV": 1.33, "−0.3 to 0 eV": 0.75, "0 to 0.3 eV": 0.96, "0 to 1.5 eV": 0.35}, "shares_at_the_fermi_level_percent": {"Rh 4d": 78, "La 5d": 8, "B 2p": 3, "La 4f": 1, "the rest": 9}, "states_at_the_fermi_level_per_eV_per_atom_of_its_element": {"La 5d": 0.3, "La 4f": 0.028, "Rh 4d": 0.96, "B 2p": 0.23}}, "structure": {"cell": {"a": 8.351}, "sites": [["La", "8c", 0.25, 0.25, 0.25], ["Rh", "24e", 0.2559, 0, 0], ["B", "4a", 0, 0, 0]], "relaxed_in": "r²SCAN", "starting_structure": "a calculated one from the Alexandria database"}, "ground_state": {"method": "r²SCAN", "program": "our DFT code", "energy_above_hull_meV_per_atom": 34, "magnetic_order": "none"}, "notes_on_the_results": {"notes": ["Within 1.5 eV of the Fermi level the density of states, per eV and atom and averaged over about 0.1 eV, is highest (2.81) at the lower end of that range. Within 1.5 eV of the Fermi level it is lowest (0.056) at the upper end of that range."]}, "run_times": {"this_property": ["Our DFT code, r²SCAN single point with density of states (9 atoms, 8×8×8 k-mesh, 14×14×14 k-mesh for the density of states): 30 s on 4 vCPUs (AMD EPYC)."]}}